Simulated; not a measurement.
{"formula": "Ag3In(PO4)2", "space_group": "C2/m", "property": "lattice thermal conductivity", "of": {"temperature_K": 300}, "method": {"name": "harmonic phonons by finite displacements in r²SCAN", "program": "Our DFT code for the forces and phonopy 4.13 for the interpolation, with our own scripts for the force constants and sums", "known_error": "In our tests of r²SCAN, 11 of 136 crystals with a measured structure had an imaginary mode, and in 7 crystals whose lowest mode was at 20i to 73i cm⁻¹, VASP's lay within 9 cm⁻¹ of it."}, "notes": ["Wavevectors q are in the reciprocal axes of the conventional cell.", "The remaining notes are on the crystal's structure and ground state.", "r²SCAN puts Cu's and Ag's filled d levels too high, so such a compound's gap is typically 0.8 to 1.5 eV too narrow, and can close."], "caution": "Some of these results are doubtful; see the notes after them.", "structure": {"cell": {"a": 8.731, "b": 5.52, "c": 7.36, "beta": 94.56}, "sites": [["Ag", "2a", 0, 0, 0], ["Ag", "4i", 0.338, 0, 0.83], ["In", "2c", 0, 0, 0.5], ["P", "4i", 0.3385, 0, 0.2926], ["O", "4i", 0.2383, 0, 0.4528], ["O", "4i", 0.2415, 0, 0.1089], ["O", "8j", 0.0545, 0.274, 0.7032]], "relaxed_in": "r²SCAN", "starting_structure": "a calculated one from the Materials Project"}, "values": {"conductivity_W_per_m_K": null}, "ground_state": {"method": "r²SCAN", "program": "our DFT code", "energy_above_hull_meV_per_atom": 5, "magnetic_order": "none"}, "notes_on_the_results": {"notes": ["No conductivity was calculated, since the Boltzmann equation needs every phonon to be real.", "There are imaginary modes at 6 of the 6 wavevectors that were calculated. The lowest calculated mode is 74i cm⁻¹ at q = (0, 0, 1/2). It has 93% of its kinetic energy on O. O moves furthest. So the crystal would distort at 0 K, unless zero-point motion prevents it. Heat can make such a structure stable, which harmonic phonons can't show."]}, "run_times": {"this_property": ["Our DFT code, r²SCAN single point (14 atoms, 144 k-points): 20 s on 4 vCPUs (AMD EPYC).", "Our DFT code, r²SCAN single point, 117 runs: from 10 s (14 atoms, 144 k-points) to 33 s (28 atoms, 72 k-points) on 16 vCPUs, summing to 39 min.", "Our DFT code, r²SCAN DFPT permittivity and Born charges with their ground state (14 atoms, 84 k-points, further k-points of its own for the field's response): 68 s on 4 vCPUs (AMD EPYC).", "phonopy, phonon spectrum and thermal properties from given force constants (14 atoms): 5 s on 4 vCPUs (AMD EPYC).", "phonopy, phonon density of states from given force constants (14 atoms): 3 s on 4 vCPUs (AMD EPYC).", "Together these used 10 vCPU-hours."]}}